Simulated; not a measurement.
{"material": "amorphous Hf₄₁Si₃₂Al₂₇ oxide", "family": "amorphous high-κ oxides", "design": {"base": "Hf", "second": "Al", "second_percent": 27, "third": "Si", "third_percent": 32, "fourth": null, "fourth_percent": 0, "nitrogen": 0}, "nominal_atomic_percent": {"Al": 9.42, "Hf": 14.31, "O": 65.1, "Si": 11.17}, "method": "One cell of this glass, which learned potentials quenched from the melt and DFT then relaxed. One cell's values scatter about the glass's. Springs kept the hot anions from pairing. So fast a quench leaves more disorder than a real glass has, and the composition may really crystallise or unmix. VASP then calculated the cells in r²SCAN+rVV10 at one k-point, without spin. A cell counts as relaxed if no force is over 0.15 eV/Å. A learned potential proposes how the ions follow a strain or a field, and directions in which it slides are pinned. That can leave one cell's modulus a fifth too high. The moduli are Voigt's averages, an upper bound. Neighbours are counted within 1.32 times the cation's usual distance to its three nearest anions, and their means are over the cations. The mean bond length averages each kind of bond's median. The formation energy is from the elements' crystals and molecules, whose runs had their own cutoff and k-meshes, with no correction. The electrons' responses are plain r²SCAN's. The spectrum is of independent electrons on a finer mesh, with the empty bands raised by HSE06's shift. Tauc's line is fitted where α is 30,000 to 200,000 per cm, and no gap is given where it ends well below the cells' lowest transitions. The index is at 633 nm, from ε∞ in a finite field, with that spectrum's dispersion.", "check_against_measurements": {"summary": "Against measurements on dense films and bulk glasses of oxides and oxynitrides, this method's mean error, and its root-mean-square error in a change, were: density 1% low and 5% (45 cases); Young's modulus 18% low and 21% (29 cases); index 1% high and 3% (34 cases); dielectric constant κ 3% low and 37% (76 cases); Tauc gap 13% low and 23% (31 cases, and 1 with no value). Over amorphous materials of all sorts, they were 1% high and 2% for 50 bond lengths, and 1% high and 13% for 53 coordination numbers. No formation energy or thermal conductivity was compared.", "properties": {"density": {"bar": "met", "least_change_taken_as_resolved": "12%"}, "Young's modulus": {"bar": "missed, with an error in a change of 21% (23% among films), against a bar of 11% and 64% for predicting no change", "least_change_taken_as_resolved": "26%"}, "refractive index": {"bar": "missed, with an error in a change of 4.1% among films, against a bar of 3.5% and 19% for predicting no change", "least_change_taken_as_resolved": "7%"}, "dielectric constant κ": {"bar": "missed, with an error in a change of 37% (45% among films), against a bar of 15% and 90% for predicting no change", "least_change_taken_as_resolved": "57%"}, "Tauc gap": {"bar": "missed, with an error in a change of 23%, against a bar of 9% and 39% for predicting no change", "least_change_taken_as_resolved": "26%"}, "mean bond length": {"bar": "missed, with an error in a change of 2.7% among films, against a bar of 2% and 22% for predicting no change", "least_change_taken_as_resolved": "4%"}, "mean coordination number": {"bar": "missed, with an error in a change of 13% (15% among films), against a bar of 10% and 69% for predicting no change", "least_change_taken_as_resolved": "17%"}}}, "atoms_in_the_cell": {"Al": 10, "Hf": 14, "O": 65, "Si": 11}, "density_g_per_cm3": 5.274, "youngs_modulus_gpa": 107.665, "mean_coordination": 5.057, "mean_bond_length_angstrom": 1.917, "formation_energy_ev_per_atom": -3.297, "static_dielectric_constant": 8.973, "refractive_index": 1.755, "tauc_gap_ev": 5.894, "bulk_modulus_gpa": 77.778, "shear_modulus_gpa": 42.411, "electronic_dielectric_constant": 3.019, "hse06_gap_between_levels_at_gamma_ev": 5.325, "failures": [], "structure_from_the_learned_potential": {"cubic_cell_side_angstrom": 10.94, "positions_angstrom": {"Al": [[10.289, 7.338, 4.307], [2.434, 7.434, 3.237], [8.81, 5.297, 3.278], [3.441, 1.858, 1.736], [5.127, 6.234, 4.174], [1.12, 10.081, 10.553], [8.195, 7.051, 8.707], [7.262, 1.21, 5.752], [9.413, 9.449, 7.13], [5.371, 7.638, 10.238]], "Hf": [[1.474, 2.442, 9.719], [0.313, 7.257, 9.116], [5.776, 3.314, 3.012], [4.454, 4.137, 10.762], [6.24, 9.635, 7.832], [10.023, 4.975, 0.284], [5.038, 9.363, 4.764], [0.759, 4.069, 2.989], [8.743, 2.19, 3.031], [3.247, 8.549, 8.04], [1.369, 0.707, 6.873], [4.366, 0.939, 9.808], [6.199, 10.649, 1.941], [9.71, 9.754, 1.848]], "O": [[6.276, 0.492, 9.02], [5.939, 2.164, 5.023], [2.673, 10.423, 0.389], [9.654, 8.122, 8.369], [1.488, 7.44, 7.264], [5.892, 5.66, 2.704], [1.104, 2.902, 7.669], [9.188, 6.092, 9.829], [4.375, 9.994, 8.844], [9.702, 3.987, 2.037], [10.684, 9.269, 0.257], [10.7, 2.413, 3.735], [6.563, 9.776, 3.663], [2.975, 2.251, 0.017], [7.801, 1.903, 7.27], [10.647, 10.798, 7.201], [4.781, 8.636, 6.699], [4.142, 3.562, 1.724], [1.991, 4.018, 4.479], [4.225, 1.873, 3.386], [8.247, 10.384, 8.133], [3.286, 5.794, 0.198], [1.77, 1.909, 2.415], [5.046, 2.78, 9.494], [2.643, 4.085, 9.263], [8.52, 1.075, 4.574], [4.928, 8.86, 0.532], [0.584, 6.504, 0.147], [10.388, 3.112, 10.375], [4.011, 0.052, 5.254], [3.556, 2.529, 5.96], [0.595, 5.392, 8.428], [1.967, 5.897, 2.528], [6.492, 3.925, 0.999], [7.885, 8.593, 6.471], [6.796, 8.066, 9.207], [7.831, 9.945, 1.192], [6.201, 7.104, 5.172], [6.828, 1.633, 2.445], [4.199, 9.986, 2.678], [0.132, 10.762, 2.98], [8.557, 1.45, 9.84], [9.857, 8.155, 2.875], [1.11, 4.303, 0.921], [4.106, 7.233, 9.111], [4.547, 4.637, 4.669], [8.637, 6.578, 4.708], [9.499, 1.233, 1.339], [8.265, 5.921, 1.594], [2.454, 0.941, 8.719], [7.758, 6.177, 7.255], [7.731, 3.906, 3.663], [10.415, 8.512, 5.821], [0.269, 0.777, 10.298], [2.777, 4.923, 6.751], [5.936, 6.111, 0.011], [2.482, 8.237, 1.71], [1.556, 8.887, 9.321], [1.27, 7.702, 4.536], [10.546, 5.591, 3.726], [4.814, 0.866, 0.848], [6.343, 10.693, 6.162], [1.461, 1.003, 4.969], [3.976, 7.545, 4.036], [2.028, 9.678, 6.415]], "Si": [[1.89, 5.784, 0.895], [7.776, 0.957, 8.541], [3.23, 4.05, 5.463], [1.1, 8.41, 6.022], [0.814, 1.151, 3.519], [7.626, 7.068, 5.922], [6.716, 5.507, 1.291], [3.552, 9.37, 1.309], [9.832, 1.59, 10.76], [1.775, 4.423, 7.917], [4.415, 1.55, 4.97]]}}, "structure_relaxed_by_dft": {"cubic_cell_side_angstrom": 10.904, "positions_angstrom": {"Al": [[10.256, 7.31, 4.277], [2.408, 7.396, 3.237], [8.798, 5.281, 3.267], [3.437, 1.847, 1.725], [5.099, 6.208, 4.147], [1.13, 10.085, 10.487], [8.172, 7.051, 8.675], [7.229, 1.221, 5.747], [9.357, 9.444, 7.081], [5.33, 7.58, 10.185]], "Hf": [[1.463, 2.479, 9.702], [0.283, 7.33, 9.178], [5.745, 3.31, 3.017], [4.473, 4.113, 10.698], [6.202, 9.598, 7.8], [10.002, 4.981, 0.285], [5.028, 9.334, 4.732], [0.771, 4.027, 2.968], [8.706, 2.189, 3.037], [3.231, 8.475, 7.976], [1.38, 0.71, 6.847], [4.32, 0.898, 9.785], [6.207, 10.614, 1.933], [9.704, 9.685, 1.772]], "O": [[6.23, 0.455, 9.019], [5.911, 2.164, 5.0], [2.669, 10.399, 0.392], [9.606, 8.132, 8.325], [1.41, 7.427, 7.256], [5.858, 5.645, 2.673], [1.107, 2.966, 7.673], [9.171, 6.14, 9.828], [4.327, 9.933, 8.794], [9.684, 3.972, 2.028], [10.663, 9.174, 0.151], [10.664, 2.378, 3.717], [6.579, 9.739, 3.651], [2.971, 2.231, 0.012], [7.714, 1.934, 7.274], [10.619, 10.771, 7.182], [4.763, 8.588, 6.653], [4.151, 3.537, 1.702], [1.956, 3.978, 4.496], [4.184, 1.875, 3.384], [8.202, 10.38, 8.08], [3.32, 5.78, 0.226], [1.761, 1.899, 2.384], [5.04, 2.726, 9.458], [2.717, 4.077, 9.237], [8.503, 1.076, 4.589], [4.887, 8.796, 0.516], [0.59, 6.503, 0.218], [10.332, 3.111, 10.354], [3.98, 0.045, 5.25], [3.541, 2.526, 5.976], [0.657, 5.434, 8.563], [1.986, 5.842, 2.538], [6.504, 3.894, 1.0], [7.828, 8.569, 6.449], [6.752, 8.036, 9.162], [7.822, 9.898, 1.147], [6.178, 7.052, 5.15], [6.807, 1.621, 2.445], [4.2, 9.938, 2.683], [0.158, 10.687, 2.917], [8.503, 1.436, 9.835], [9.849, 8.097, 2.814], [1.136, 4.266, 0.886], [4.084, 7.151, 9.05], [4.516, 4.614, 4.638], [8.612, 6.566, 4.679], [9.468, 1.213, 1.351], [8.254, 5.905, 1.584], [2.417, 0.947, 8.698], [7.763, 6.146, 7.233], [7.707, 3.905, 3.654], [10.346, 8.526, 5.765], [0.269, 0.788, 10.28], [2.772, 4.965, 6.733], [5.937, 6.063, 10.881], [2.448, 8.215, 1.72], [1.591, 8.902, 9.272], [1.251, 7.668, 4.532], [10.528, 5.561, 3.718], [4.798, 0.838, 0.862], [6.303, 10.668, 6.13], [1.47, 0.981, 4.934], [3.951, 7.518, 4.028], [2.02, 9.647, 6.387]], "Si": [[1.912, 5.757, 0.9], [7.711, 0.97, 8.533], [3.206, 4.045, 5.463], [1.057, 8.398, 6.004], [0.815, 1.121, 3.485], [7.601, 7.036, 5.901], [6.707, 5.483, 1.275], [3.537, 9.332, 1.312], [9.79, 1.59, 10.736], [1.8, 4.478, 7.938], [4.385, 1.545, 4.965]]}}, "run_times": ["melt and quench on the learned potential PET-MAD-S 1.6 (with VASP's single points, to correct its pressure), 5 runs (98 to 103 atoms): 4,512 to 5,065 s each on 4 vCPUs (Intel Xeon).", "r²SCAN+rVV10 relaxation in VASP, 6 runs (98 to 103 atoms): 319 to 1,050 s each on 16 vCPUs (AMD EPYC).", "r²SCAN response to a field in VASP, 4 runs (98 to 103 atoms): 774 to 1,625 s each on 16 vCPUs (AMD EPYC, Intel Xeon).", "r²SCAN+rVV10 force constants in VASP, 4 runs (98 to 103 atoms): 567 to 991 s each on 16 vCPUs (AMD EPYC, Intel Xeon).", "r²SCAN+rVV10 elastic constants in VASP, with no result: 700 s on 16 vCPUs (AMD EPYC).", "HSE06 levels in VASP, 4 runs (98 to 103 atoms): 161 to 210 s each on 16 vCPUs (AMD EPYC, Intel Xeon).", "r²SCAN optical spectrum in VASP, 4 runs (98 to 103 atoms): 445 to 638 s each on 16 vCPUs (AMD EPYC, Intel Xeon).", "r²SCAN+rVV10 elastic constants in VASP, 5 runs (98 to 103 atoms): 703 to 1,421 s each on 16 vCPUs (AMD EPYC, Intel Xeon).", "melt and quench on the learned potential PET-MAD-S 1.6 (100 atoms): 4,104 s on 4 vCPUs (Intel Xeon)."]}